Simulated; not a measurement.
{"formula": "Bi6Cu3S10I", "space_group": "Pnma", "property": "the band gap in LAK, TASK, mTASK or HLE17, semilocal stand-ins for a hybrid", "method": {"name": "a meta-GGA made for gaps, starting from the crystal as relaxed in r²SCAN", "program": "VASP 6.6.1", "settings": {"functional": "TASK"}, "run_in": "TASK", "in_general": "Each meta-GGA is self-consistent on the ground state's structure and magnetic order, without spin–orbit coupling. Against measured gaps, our mean signed errors for s–p semiconductors and for insulators over 4.5 eV were: TASK +0.1 and −0.5 eV, mTASK +0.4 and +0.5, LAK −0.2 and −2.4, HLE17 −0.3 and −1.7, and r²SCAN −0.6 and −2.5. All were low for oxides with empty d shells, and TASK averaged −0.7 in oxides and fluorides. VASP gives the levels, and our own scripts find the band edges. Any check in GPAW calls Libxc through a wrapper of our own for LAK and HLE17, and makes some of its PAW files afresh.", "caveats": ["With Tl, Pb or Bi, TASK's gaps lay 0.9 eV over the measured ones on average in our 15 tests, partly for want of spin–orbit coupling."]}, "notes": ["With Tl, Pb or Bi, TASK's gaps lay 0.9 eV over the measured ones on average in our 15 tests, partly for want of spin–orbit coupling."], "values": {"band_gap_in_TASK_in_eV": 1.12, "excess_of_the_least_direct_gap_over_the_band_gap_in_TASK_in_eV": 0}, "structure": {"cell": {"a": 17.615, "b": 4.001, "c": 27.487}, "sites": [["Bi", "4c", 0.0132, 0.25, 0.1483], ["Bi", "4c", 0.1341, 0.25, 0.7413], ["Bi", "4c", 0.2427, 0.25, 0.3441], ["Bi", "4c", 0.339, 0.25, 0.0744], ["Bi", "4c", 0.4013, 0.25, 0.507], ["Bi", "4c", 0.4547, 0.25, 0.9374], ["Cu", "4c", 0.0528, 0.25, 0.3124], ["Cu", "4c", 0.3178, 0.25, 0.6146], ["Cu", "4c", 0.3394, 0.25, 0.7505], ["S", "4c", 0.0311, 0.25, 0.9473], ["S", "4c", 0.0817, 0.25, 0.5121], ["S", "4c", 0.1341, 0.25, 0.0783], ["S", "4c", 0.1468, 0.25, 0.8365], ["S", "4c", 0.1955, 0.25, 0.6344], ["S", "4c", 0.2401, 0.25, 0.249], ["S", "4c", 0.3788, 0.25, 0.83], ["S", "4c", 0.4, 0.25, 0.6792], ["S", "4c", 0.4716, 0.25, 0.2516], ["S", "4c", 0.4775, 0.25, 0.1154], ["I", "4c", 0.2514, 0.25, 0.9545]], "relaxed_in": "r²SCAN", "starting_structure": "a measured one from the Crystallography Open Database"}, "notes_on_the_results": {"notes": ["Band gap in TASK, by VASP, on the structure that r²SCAN gave: 1.12 eV, direct, at Γ.", "Band gap in r²SCAN itself, by our DFT code in the ground state: 0.77 eV, direct, at Γ."]}, "run_times": {"this_calculation": ["VASP, TASK ground state and band-edge search (80 atoms, 12 k-points): 6.8 h on 60 vCPUs (AMD EPYC)."]}}